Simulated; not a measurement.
{"subject": "Diffusion of one Ru adatom on Cu(100) with a quarter monolayer of C", "series": ["Adatoms on Cu(100) with a quarter monolayer of C, in which the adatom changes", "Ru adatoms on Cu(100), with a quarter monolayer of an adsorbate, in which the adsorbate changes"], "substrate": "The cell has Cu₈₀C₄ and one adatom, in 10.07 × 10.07 Å at 90°, and is 23.9 Å high. It was cut from the fcc crystal (a = 3.561 Å in r²SCAN+rVV10), with close-packed rows along x, and its lowest 32 atoms are held. The added element's arrangement is a chosen model, p(2×2) and begun in the fourfold hollows, and wasn't compared with others, such as mixed, clustered or misfitted ones. The clean slab was relaxed in each semilocal method, also from one random shake, which found nothing lower by over 0.02 eV. No other reconstruction was tried, whatever the real face does.", "method": {"r²SCAN+rVV10": "Plane-wave PAW in the DFT code, with a cutoff of 450 eV (the middle of a smooth one), 3 × 3 k-points centred on Γ, Gaussian smearing of 0.15 eV extrapolated to zero, and a dipole correction. Spin is collinear, with a free moment. Each site and saddle is converged to 0.03 eV/Å on DFT's own forces, and each saddle's DFT curvature along its path is negative or nearly zero, unless a doubt says otherwise. Forces had an SCF tolerance of 1e-6 eV an atom, which is looser than the default. Each energy had the default, and the program's search for lower electronic states.", "PBEsol": "Converged in the same way at its own lattice constant (+0.1%), with a cutoff of 420 eV. Its points began at r²SCAN+rVV10's, and it had no search of its own for other sites or paths.", "RPBE": "Converged in the same way at its own lattice constant (+3.2%), with a cutoff of 420 eV. Its points began at r²SCAN+rVV10's, and it had no search of its own for other sites or paths.", "search": "The learned potential PET-MAD-S v1.6.0, corrected to this case's 22 r²SCAN+rVV10 points, proposed the structures. From 9 unlike places it found 5 sites and traced 7 paths between sites. Exchange with the surface's atoms isn't covered. Every energy here is DFT's, but which sites a saddle joins, and the stability of each point in other directions, rest on that corrected potential.", "left_out": "The energies have no zero-point or thermal part, and no spin–orbit coupling. The cell is neutral, and the surface has no defects but those named."}, "known_errors": ["No measurement on a strained, capped, alloyed or partly covered metal was compared. Against 87 measured barriers on flat faces, mostly of metals, r²SCAN+rVV10's median error is 26% (0.08 eV), more often too high than too low, which misses our mark of 20%. Between cases that share an adatom or a substrate and differ by over 0.1 eV, it has the right order in 169 of 186 pairs, with a mean error of 47% of the mean difference. The measurements have errors too, and those of different laboratories sometimes differ severalfold. On the 67 that all three have, the median errors are 25% in r²SCAN+rVV10, 26% in PBEsol and 19% in RPBE.", "Against 26 measured adsorption energies of metal atoms, nearly all on metals, r²SCAN+rVV10's median error is 26% (0.53 eV; always guessing the measured median gives 15%), and it binds too strongly in 21. That misses our mark of 10%.", "A harder search from other starts, begun on another potential, was made for 24 random cases of this sort. It changed none of 31 barriers by over 0.03 eV, and 2 more had a value in only one of the searches. Rearranged structures are only met by chance, and it met one over 0.1 eV below the usual search's lowest in 1 of those cases. In one its lowest site was 1.6 eV (20%) higher.", "In 15 random cases on flat metals, two more layers with a finer k-mesh and more vacuum changed barriers by a mean of 0.01 eV (2% of their mean size) and at most 0.03 eV, and adsorption energies by a mean of 0.04 eV (1% or less of their mean size) and at most 0.14 eV. In 1 case the larger cell gave no barrier. In one more the two cells' lowest sites were unlike structures, 2.8 eV apart.", "In 11 random cases on flat metals, a wider cell changed barriers by a mean of 0.01 eV (3% of their mean size) and at most 0.07 eV, and adsorption energies by a mean of 0.04 eV (1% of their mean size) and at most 0.11 eV. In one more the two cells' lowest sites were unlike structures, 1.1 eV apart."], "meanings": "An adsorption energy is from the clean slab and the free atom, and is negative where the atom binds. A barrier for hopping is the highest saddle on the lowest route that was found from the adatom's lowest site to a copy of it, less that site's energy. A structure counts as rearranged, and not as a site, if an atom of the slab has left its place, or if the adatom lies over 2 Å below where it would touch the slab from above (by covalent radii). The capping C isn't counted in that height, so a site may lie between the caps or under them. At a site the C may have moved to the next hollow, but not off the slab.", "doubts": ["Some of these results are doubtful; see the notes after them."], "energies_eV": {"barrier for hopping, in the easiest direction": {"r²SCAN+rVV10": 0.424, "PBEsol": 0.432, "RPBE": 0.366}, "adsorption energy": {"r²SCAN+rVV10": -4.532, "PBEsol": -5.504, "RPBE": -4.083}, "adsorption energy in the rearranged structure": {"r²SCAN+rVV10": -5.091}}, "agreement_between_methods": ["The barrier for hopping spans 0.066 eV among these 3 methods, or 16% of their mean size.", "The adsorption energy spans 1.421 eV among these 3 methods, or 30% of their mean size.", "They agree on the sign of each energy that more than one of them gives."], "rates_per_second": {"about": "At 25, 100, 250 and 400 °C, for crossing one copy of that saddle from the site that its barrier counts from, by transition-state theory with no tunnelling or recrossing. The prefactors haven't been checked against measurements, and an error of 0.1 eV in a barrier changes a rate 49-fold at 25 °C and 5.6-fold at 400 °C.", "hopping, in the easiest direction": {"prefactor": "6.2e12, 7.8e12, 1.1e13, 1.4e13 (assumed to be kT/h, so these rates may be tenfold off or more)", "r²SCAN+rVV10": "4.2e5, 1.5e7, 9.0e8, 9.4e9", "PBEsol": "3.1e5, 1.1e7, 7.5e8, 8.2e9", "RPBE": "4.0e6, 8.9e7, 3.2e9, 2.6e10", "fastest_over_slowest": "13, 7.8, 4.3, 3.1"}}, "routes_in_r²SCAN+rVV10": {"barrier for hopping, in the easiest direction": "Routes of this height span the whole plane. On the corrected potential one of them has 5 moves, of 1.4, 1.4, 1.4, 0.7 and 0.7 Å, and advances by (5.0, 0.0) Å. At its highest saddle it is mostly the surface's atoms that move."}, "sites_and_saddles_in_r²SCAN+rVV10": {"lowest site": {"place": "0.5 Å from a bridge", "nearest_neighbours_A": "1 C at 1.78, 2 Cu at 2.42", "height_over_the_clean_slab's_outermost_atom_A": 1.4, "most_displaced_atom_of_the_slab": "C, by 0.70 Å", "adatom's_Bader_charge_e": 0.2, "adatom's_Hirshfeld_moment_muB": 0.0, "change_in_the_work_function_eV": -0.5, "atoms_around_the_adatom_A": "Ru 0.00 0.00 0.00; C 0.00 1.61 -0.74; Cu 1.38 0.64 -1.88; Cu -1.38 0.64 -1.88; Cu 1.28 -1.78 -1.60; Cu -1.28 -1.78 -1.60; C 0.00 -3.15 -1.36; Cu 0.00 -0.66 -3.57; Cu 1.21 3.07 -1.64; Cu -1.21 3.07 -1.64; Cu 0.00 1.88 -3.61; Cu 3.76 0.53 -1.74; Cu -3.76 0.53 -1.74"}, "saddle of the hop": {"energy_over_the_lowest_site_eV": 0.424, "nearest_neighbours_A": "1 C at 1.87, 1 C at 2.06, 1 Cu at 2.48, 2 Cu at 2.53, 1 Cu at 2.57", "height_over_the_clean_slab's_outermost_atom_A": 1.35, "most_displaced_atom_of_the_slab": "C, by 1.27 Å, with its neighbours 1 Ru at 1.87, 1 Cu at 1.89, 1 Cu at 1.94, 1 Cu at 2.08 Å", "adatom's_Bader_charge_e": 0.44, "adatom's_Hirshfeld_moment_muB": 0.62, "cell's_moment_muB": 0.81, "change_in_the_work_function_eV": -0.24, "adatom's_rough_share_of_the_motion_along_the_path": 0.01, "atoms_around_the_adatom_A": "Ru 0.00 0.00 0.00; C 0.31 1.78 -0.47; C -0.24 -1.92 -0.72; Cu -1.56 -0.93 -1.69; Cu 1.60 1.05 -1.65; Cu 1.27 -1.35 -1.73; Cu -1.20 1.56 -1.66; Cu 0.00 0.11 -3.48; Cu 1.07 3.45 -1.45; Cu -1.23 -3.41 -1.54; Cu 3.63 -1.14 -1.69"}, "rearranged structure": {"energy_over_the_lowest_site_eV": -0.559, "nearest_neighbours_A": "1 C at 1.77, 1 C at 1.89, 1 Cu at 2.41, 1 Cu at 2.55", "height_over_the_clean_slab's_outermost_atom_A": 1.61, "most_displaced_atom_of_the_slab": "C, by 2.40 Å, with its neighbours 1 Ru at 1.77, 1 Cu at 1.87 Å", "adatom's_Bader_charge_e": 0.44, "adatom's_Hirshfeld_moment_muB": 0.0, "change_in_the_work_function_eV": -0.55, "atoms_around_the_adatom_A": "Ru 0.00 0.00 0.00; C -1.38 0.90 -0.64; C 1.50 0.40 -1.08; Cu 0.44 -0.96 -2.17; Cu 0.15 1.71 -1.89; Cu -2.08 -0.65 -1.80; Cu 2.91 -0.75 -1.84; Cu -2.39 1.86 -1.88; Cu 2.69 1.72 -1.90; Cu 0.12 -3.32 -1.93; Cu -1.00 0.48 -3.80; Cu 1.52 0.48 -3.82"}}, "clean_surface": {"work_function_eV": {"r²SCAN+rVV10": 5.07, "PBEsol": 5.06, "RPBE": 4.74}, "top_layer's_d_band_centre_from_the_Fermi_level_eV": {"r²SCAN+rVV10": {"Cu": -3.12}}}, "free_atom": {"moment_muB": {"r²SCAN+rVV10": 4.0, "PBEsol": 4.0, "RPBE": 4.0}}, "notes_on_the_results": {"doubts": ["The search met a structure in which the atom has gone beneath the surface, or displaced or reacted with its atoms, and which is 0.56 eV lower in r²SCAN+rVV10. So any barriers are those of a metastable adatom, and the barrier to that structure, which wasn't calculated, may be lower."]}, "run_times": ["r²SCAN+rVV10 relaxation of a bulk metal in the DFT code (1 atoms): 8 s on 8 vCPUs (AMD EPYC).", "r²SCAN+rVV10 relaxation of a clean slab (84 atoms): 483 s on 16 vCPUs (AMD EPYC).", "search for sites and paths on the learned potential PET-MAD-S v1.6.0 (85 atoms): 310 s on 8 vCPUs (AMD EPYC).", "r²SCAN+rVV10 single points that steer the search in the DFT code, 7 runs (85 atoms): 160 to 663 s each on 16 vCPUs (AMD EPYC, Intel Xeon).", "search for sites and paths on the learned potential PET-MAD-S v1.6.0, corrected to the DFT points so far, 3 runs (85 atoms): 303 to 412 s each on 8 vCPUs (AMD EPYC).", "r²SCAN+rVV10 points that settle a minimum, and its search for lower states, in the DFT code, 2 runs (85 atoms): 909 to 2,095 s each on 16 vCPUs (AMD EPYC, Intel Xeon).", "r²SCAN+rVV10 points that settle a saddle, and its search for lower states, in the DFT code, 2 runs (85 atoms): 2,335 to 2,463 s each on 16 vCPUs (AMD EPYC, AMD EPYC 9755).", "r²SCAN+rVV10 single point of a clean slab, with the search for lower states, in the DFT code (84 atoms): 412 s on 16 vCPUs (AMD EPYC).", "r²SCAN+rVV10 states of a free atom in the DFT code (1 atoms): 40 s on 8 vCPUs (AMD EPYC).", "PBEsol relaxation of a bulk metal in the DFT code (1 atoms): 7 s on 8 vCPUs (AMD EPYC).", "PBEsol relaxation of a clean slab, 2 runs (84 atoms): 35 to 234 s each on 16 vCPUs (AMD EPYC).", "PBEsol single point of a clean slab, with the search for lower states, in the DFT code (84 atoms): 226 s on 16 vCPUs (AMD EPYC).", "PBEsol states of a free atom in the DFT code (1 atoms): 14 s on 8 vCPUs (AMD EPYC).", "PBEsol points that settle a minimum, and its search for lower states, in the DFT code (85 atoms): 721 s on 16 vCPUs (Intel Xeon).", "PBEsol points that settle a saddle, and its search for lower states, in the DFT code, 2 runs (85 atoms): 1,119 to 1,328 s each on 16 vCPUs (AMD EPYC 9755, Intel Xeon).", "RPBE relaxation of a bulk metal in the DFT code (1 atoms): 6 s on 8 vCPUs (AMD EPYC).", "RPBE relaxation of a clean slab, 2 runs (84 atoms): 21 to 281 s each on 16 vCPUs (AMD EPYC).", "RPBE single point of a clean slab, with the search for lower states, in the DFT code (84 atoms): 268 s on 16 vCPUs (AMD EPYC).", "RPBE states of a free atom in the DFT code (1 atoms): 16 s on 8 vCPUs (AMD EPYC).", "RPBE points that settle a minimum, and its search for lower states, in the DFT code (85 atoms): 876 s on 16 vCPUs (Intel Xeon 6975P-C).", "RPBE points that settle a saddle, and its search for lower states, in the DFT code, 2 runs (85 atoms): 1,151 to 1,276 s each on 16 vCPUs (AMD EPYC, Intel Xeon)."]}